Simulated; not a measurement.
{"formula": "MgSc8S4", "space_group": "I4/m", "property": "electric field gradients and quadrupole couplings", "method": {"name": "r²SCAN", "program": "dft", "known_error": "In our tests on 74 crystals, 83 quadrupole couplings of various elements lay typically 10% from the measured ones, and within 25% four times in five, though small ones can be far off."}, "notes": ["The gradients are for atoms at rest. Vzz is the tensor's principal value of largest size. A coupling is the size of eQVzz/h, for the isotope's tabulated quadrupole moment Q (Stone, IAEA, INDC(NDS)-0833, 2021). A site's number counts its element's sites in the structure's order."], "caution": "Some of these results are doubtful; see the notes after them.", "values": {"sites": {"Mg": {"Vzz_1e21_V_per_m2": -0.29, "asymmetry": 0.0, "isotope": "25Mg", "quadrupole_coupling_size_MHz": 1.39, "highest_NQR_line_MHz": 0.416}, "Sc1": {"Vzz_1e21_V_per_m2": -2.2, "asymmetry": 0.91, "Vzz_axis": "at right angles to c (towards a neighbouring S)", "isotope": "45Sc", "quadrupole_coupling_size_MHz": 11.7, "highest_NQR_line_MHz": 2.29}, "Sc2": {"Vzz_1e21_V_per_m2": -0.68, "asymmetry": 0.44, "Vzz_axis": "at right angles to c", "isotope": "45Sc", "quadrupole_coupling_size_MHz": 3.63, "highest_NQR_line_MHz": 0.763}, "S": {"Vzz_1e21_V_per_m2": 0.98, "asymmetry": 0.32, "isotope": "33S", "quadrupole_coupling_size_MHz": 1.65, "highest_NQR_line_MHz": 0.84}}}, "structure": {"cell": {"a": 12.273, "c": 3.626}, "sites": [["Mg", "2a", 0, 0, 0], ["Sc", "8h", 0.0445, 0.3442, 0], ["Sc", "8h", 0.3297, 0.3667, 0], ["S", "8h", 0.1558, 0.6857, 0]], "relaxed_in": "r²SCAN", "starting_structure": "a calculated one from the Alexandria database"}, "ground_state": {"method": "r²SCAN", "program": "dft", "energy_above_hull_meV_per_atom": 59, "magnetic_order": "none"}, "notes_on_the_results": {"notes": ["At Mg and S, a coarser mesh of k-points may change the gradient by up to a quarter, or by 0.04 × 10²¹ V/m² where it is small.", "Where the asymmetry is near 1, Vzz's sign and axis say little."]}, "run_times": {"this_property": ["r²SCAN single point with electric field gradients, 2 runs (13 atoms): 10 s (324 k-points) and 11 s (768 k-points) on 16 vCPUs (AMD EPYC)."]}}